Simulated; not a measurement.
{"formula": "Ca3Fe4V6O24", "space_group": "P-1", "property": "surface energy and band edges", "of": {"face": "(0 2 1)", "termination": "half a plane of O, with O at 0.47 Å, O at 0.80 Å, O at 0.94 Å, half a plane of O at 1.05 Å and O at 1.32 Å beneath it as cut"}, "method": {"name": "r²SCAN+U (U = 2.5 eV on Fe and 1 eV on V) on a slab", "program": "dft"}, "notes": ["The cut isn't flat, but goes round some atoms.", "The cut breaks 5.0 Ca–O (2.26 to 2.37 Å) and 5.0 Fe–O (2.00 to 2.15 Å) bonds per nm², for the two new faces together.", "With a U, the d or f electrons at a face may have several states, and no other was sought.", "The slab is bare and stoichiometric. A learned potential (PET-OMat) chose its cut and starting positions, from which r²SCAN+U relaxed it, with its middle held.", "The remaining notes are on the crystal's structure and ground state.", "In our tests on oxides, the gap in r²SCAN with a U missed measured ones by 0.5 eV on average, and was about as often too wide as too narrow.", "r²SCAN+U can choose the wrong magnetic order, or give one to a crystal that really has none."], "caution": "Some of these results are doubtful; see the notes after them.", "values": {"surface_energy_J_per_m2": null, "ionisation_energy_eV": null, "electron_affinity_eV": null}, "structure": {"cell": {"a": 6.768, "b": 8.535, "c": 9.957, "alpha": 106.28, "beta": 105.99, "gamma": 104.67}, "sites": [["Ca", "1a", 0, 0, 0], ["Ca", "2i", 0.2992, 0.8145, 0.2971], ["Fe", "2i", 0.0462, 0.7063, 0.5257], ["Fe", "2i", 0.3743, 0.4568, 0.1028], ["V", "2i", 0.1141, 0.5948, 0.8349], ["V", "2i", 0.2052, 0.1592, 0.7584], ["V", "2i", 0.394, 0.249, 0.3659], ["O", "2i", 0.0073, 0.2099, 0.6448], ["O", "2i", 0.0752, 0.552, 0.6445], ["O", "2i", 0.1247, 0.5196, 0.1506], ["O", "2i", 0.1647, 0.8014, 0.923], ["O", "2i", 0.1765, 0.9486, 0.6834], ["O", "2i", 0.2028, 0.217, 0.9397], ["O", "2i", 0.2433, 0.313, 0.466], ["O", "2i", 0.2384, 0.0412, 0.2419], ["O", "2i", 0.3348, 0.5398, 0.9254], ["O", "2i", 0.3621, 0.7571, 0.519], ["O", "2i", 0.4311, 0.368, 0.2579], ["O", "2i", 0.4536, 0.2839, 0.7687]], "relaxed_in": "r²SCAN+U (U = 2.5 eV on Fe and 1 eV on V)", "starting_structure": "a calculated one from the Materials Project", "slab": {"atoms": 222, "thickness_A": 18.7, "surface_cell": {"a": 6.77, "b": 23.78, "gamma": 98.3}}}, "ground_state": {"method": "r²SCAN+U", "program": "dft", "energy_above_hull_meV_per_atom": 14, "magnetic_order": "antiferromagnetic"}, "notes_on_the_results": {"notes": ["More than 3.5 Å below the face, neighbouring atoms move 0.6 Å against each other as the slab relaxes, so it may no longer be a piece of this crystal. So its figures are unreliable, and none is given as a value."], "on_the_method": {"known_error": "None applies, since it gives no value."}}, "run_times": {"this_property": ["The learned potential PET-OMat, first guess at the structure, which DFT may not use (37 atoms): 10 s on 4 vCPUs (Intel Xeon).", "The learned potential PET-OMat, screening and relaxations of candidate slabs, 5 runs: from 8 s (at most 96 atoms) to 14 min (at most 200 atoms, 9 faces) on 16 vCPUs (AMD EPYC), summing to 30 min.", "r²SCAN+U relaxation in a fixed cell, 5 runs (spin-polarised, cell with vacuum): from 83 s (74 atoms, 6 k-points, 6 steps) to 3.5 min (148 atoms, 3 k-points, 5 steps) on 16 vCPUs (AMD EPYC), summing to 12 min.", "r²SCAN+U relaxation in a fixed cell (222 atoms, 3 k-points, spin-polarised, cell with vacuum, 8 steps): 9.2 min on 32 vCPUs (Intel Xeon).", "r²SCAN+U single point, 11 runs (spin-polarised): from 23 s (74 atoms, 4 k-points, cell with vacuum) to 3.5 min (222 atoms, 3 k-points, cell with vacuum) on 16 vCPUs (AMD EPYC), summing to 15 min.", "r²SCAN+U single point with band energies, 4 runs (spin-polarised): from 16 s (37 atoms, 18 k-points, bands at 1 k-point) to 29 min (222 atoms, 3 k-points, bands at 11 k-points, cell with vacuum) on 16 vCPUs, summing to 37 min.", "HSE06 single point with band energies (37 atoms, 18 k-points, bands at 6 k-points, spin-polarised): 2.4 min on 32 vCPUs (AMD EPYC).", "HSE06 single point, 2 runs (74 atoms, 4 k-points, spin-polarised, cell with vacuum): 2.4 to 2.9 min each on 16 vCPUs (AMD EPYC).", "Together these used 33 vCPU-hours.", "These runs were for 3 cuts of its faces together."]}}